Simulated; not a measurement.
{"formula": "SrPd2Sn3", "space_group": "C2/m", "property": "electric field gradients and quadrupole couplings", "method": {"name": "r²SCAN", "program": "our DFT code", "known_error": "In our tests on 74 crystals, 83 quadrupole couplings of various elements lay typically 10% from the measured ones, and within 25% four times in five, though small ones can be far off."}, "notes": ["The gradients are for atoms at rest. Vzz is the tensor's principal value of largest size. A coupling is the size of eQVzz/h, for the isotope's tabulated quadrupole moment Q (Stone, IAEA, INDC(NDS)-0833, 2021). A site's number counts its element's sites in the structure's order.", "Spin–orbit coupling is left out, which can move the gradients at and beside Sn. In our tests it moved some heavy elements' by next to nothing, and Bi's in Bi₂Se₃ by over half."], "caution": "Some of these results are doubtful; see the notes after them.", "values": {"sites": {"Sr1": {"Vzz_1e21_V_per_m2": 2.37, "asymmetry": 0.82, "isotope": "87Sr", "quadrupole_coupling_size_MHz": 17.5, "highest_NQR_line_MHz": 2.75}, "Sr2": {"Vzz_1e21_V_per_m2": 2.27, "asymmetry": 0.19, "isotope": "87Sr", "quadrupole_coupling_size_MHz": 16.7, "highest_NQR_line_MHz": 2.78}, "Pd1": {"Vzz_1e21_V_per_m2": 3.48, "asymmetry": 0.22, "Vzz_axis": "at 69° to its shortest bond (to Sn)", "isotope": "105Pd", "quadrupole_coupling_size_MHz": 55.5, "highest_NQR_line_MHz": 16.5}, "Pd2": {"Vzz_1e21_V_per_m2": -1.49, "asymmetry": 0.66, "Vzz_axis": "at 24° to its shortest bond (to Sn)", "isotope": "105Pd", "quadrupole_coupling_size_MHz": 23.7, "highest_NQR_line_MHz": 6.64}, "Pd3": {"Vzz_1e21_V_per_m2": -3.11, "asymmetry": 0.52, "Vzz_axis": "at 69° to its shortest bond (to Sn)", "isotope": "105Pd", "quadrupole_coupling_size_MHz": 49.6, "highest_NQR_line_MHz": 14.2}, "Sn1": {"Vzz_1e21_V_per_m2": -16.9, "asymmetry": 0.14}, "Sn2": {"Vzz_1e21_V_per_m2": 12.0, "asymmetry": 0.31}, "Sn3": {"Vzz_1e21_V_per_m2": -9.36, "asymmetry": 0.46}, "Sn4": {"Vzz_1e21_V_per_m2": 3.28, "asymmetry": 0.33}, "Sn5": {"Vzz_1e21_V_per_m2": 7.84, "asymmetry": 0.78}}}, "structure": {"cell": {"a": 17.833, "b": 4.477, "c": 11.275, "beta": 109.79}, "sites": [["Sr", "2a", 0, 0, 0], ["Sr", "4i", 0.1578, 0, 0.7012], ["Pd", "4i", 0.1965, 0, 0.123], ["Pd", "4i", 0.3613, 0, 0.5564], ["Pd", "4i", 0.4774, 0, 0.2184], ["Sn", "2d", 0, 0.5, 0.5], ["Sn", "4i", 0.0399, 0, 0.3468], ["Sn", "4i", 0.2166, 0, 0.3794], ["Sn", "4i", 0.3255, 0, 0.0444], ["Sn", "4i", 0.3742, 0, 0.8111]], "relaxed_in": "r²SCAN", "starting_structure": "a calculated one from the Alexandria database"}, "ground_state": {"method": "r²SCAN", "program": "our DFT code", "energy_above_hull_meV_per_atom": 57, "magnetic_order": "none"}, "notes_on_the_results": {"notes": ["At Pd2, a coarser mesh of k-points changes the gradient by 7%.", "By Löwdin's projections, Pd1's d orbitals hold 9.37 electrons, and dxy + dx²−y² − (dxz + dyz)/2 − dz² is −0.09, with z along the axis of Vzz; Pd2's d orbitals hold 9.37 electrons, and dxy + dx²−y² − (dxz + dyz)/2 − dz² is −0.03, with z along the axis of Vzz; Pd3's d orbitals hold 9.41 electrons, and dxy + dx²−y² − (dxz + dyz)/2 − dz² is +0.01, with z along the axis of Vzz. These counts move charge from anions to cations, so they compare only between sites with like neighbours, and to about 0.03 electron. A positive imbalance makes Vzz more positive, but uneven p orbitals, which aren't counted, often outweigh it.", "The gradient at Pd1, Pd2 and Pd3 is what is left of large parts that cancel. In our repeats of gradients over 0.3 × 10²¹ V/m² that passed our other checks, our DFT code's and VASP's sizes differed by over a quarter at 3 of 36 sites of Pd and 12 of 55 of Pt.", "At Sr1, Sr2, Sn1, Sn2, Sn3, Sn4 and Sn5, a coarser mesh of k-points may change the gradient by up to a quarter, or by 0.04 × 10²¹ V/m² where it is small.", "Where the asymmetry is near 1, Vzz's sign and axis say little."]}, "run_times": {"this_property": ["Our DFT code, r²SCAN single point with electric field gradients, 2 runs (18 atoms): 27 s (225 k-points) and 1.8 min (480 k-points) on 16 vCPUs (Intel Xeon).", "Our DFT code, r²SCAN single point (18 atoms, 225 k-points): 46 s on 16 vCPUs (Intel Xeon).", "Together these used 48 vCPU-minutes."]}}